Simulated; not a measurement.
{"formula": "ScPtP", "space_group": "P-6m2", "property": "optical response and colour of a metal", "method": {"name": "r²SCAN", "program": "dft", "known_error": "In our tests on 21 metals, its reflectance near 633 nm missed the measured one by 4 percentage points in the median, but by 19 to 28 in copper, TiN and AuAl₂, and in an earlier test by 38 in VN."}, "notes": ["The spectrum is that of independent particles, without local fields or spin–orbit coupling. The free electrons' damping isn't calculated, but taken as 0.1 eV. The transitions between bands are smeared by 0.1 eV, and their lifetimes, which would smooth peaks and dips, are left out.", "A reflectance is a flat surface's at normal incidence, and the colour is that of its mirror reflection in daylight. They and ε are means over polarisations. The film is free-standing and has that mean ε, and the sunlight is AM1.5G. The sphere is far smaller than the wavelength, and a value for a range is a mean over photon energy. The dip is the lowest clear local minimum from 390 to 750 nm, and its place is only rough.", "The lowest plasmon is taken as the first energy at which ε₁ rises through zero with an ε₂ under 2, or under 5 if that zero is sharp. The strongest peak of energy loss can lie far higher. Over 8 eV ε₁ often grazes zero, so the plasmon can be many eV wide, and another zero could have counted. Its energy hasn't been tested against measurement."], "caution": "The crystal's structure or ground state is in some doubt; see the notes after the results.", "values": {"unscreened_plasma_energy_of_free_electrons_eV": 4.41, "least_unscreened_plasma_energy_over_polarisations_eV": 4.23, "polarisation_of_plasmon_and_onset": "along c", "lowest_plasmon_eV": 14.69, "interband_onset_eV": 0.89, "reflectance_percent": {"450 nm": 43, "550 nm": 42, "633 nm": 40, "650 nm": 42}, "permittivity_at_633_nm": {"ε1": 4.2, "ε2": 12}, "dip_in_reflectance": {"wavelength_nm": 610, "reflectance_percent": 38}, "interband_ε2": {"0.5 eV": 18, "0.75 eV": 14, "1 eV": 6.7, "1.25 eV": 12, "1.5 eV": 16, "2 eV": 11, "3 eV": 13, "5 eV": 6.7}, "colour_CIELAB": {"L*": 71, "a*": -3, "b*": -2, "C*": 4}, "sunlight_absorbed_by_an_opaque_piece_percent": 53, "daylight_through_a_10_nm_film_percent": 32, "width_of_hyperbolic_range_eV": 0.0, "absorption_of_a_small_sphere_in_water_um2_per_um3": {"400 to 700 nm": 14, "700 to 1350 nm": 7.8}, "mean_interband_ε2_from_800_to_2500_nm": 13}, "structure": {"cell": {"a": 4.019, "c": 3.637}, "sites": [["Sc", "1a", 0, 0, 0], ["Pt", "1d", "1/3", "2/3", 0.5], ["P", "1f", "2/3", "1/3", 0.5]], "relaxed_in": "r²SCAN", "starting_structure": "a calculated one from the Alexandria database"}, "ground_state": {"method": "r²SCAN", "program": "dft", "energy_above_hull_meV_per_atom": 18, "magnetic_order": "none"}, "notes_on_the_results": {"notes": ["The free electrons' plasma energy is 4.41 eV (4.2 across c and 4.7 along c). The plasmon is given for light polarised along c, where the crystal conducts best. That polarisation's ε₁ first rises through zero at 0.98 eV, but with an ε₂ of 5.6 that is too damped to count as a plasmon. The lowest zero that is sharp, or has little loss, is the plasmon at 14.69 eV.", "Up to 8 eV, the mean ε₂ of the transitions between bands has local peaks of 16 at 1.6 eV, 15 at 2.4 eV and 9.0 at 7.2 eV. For light polarised along c, the ε₂ of the transitions between bands first reaches 1 at 0.89 eV. A clear window, in which it stays under 1 just above the plasmon, is looked for only where the plasmon lies under 5 eV.", "At 633 nm, depending on the polarisation, it reflects 42% across c and 37% along c, a contrast of 5 points.", "Between 0.5 and 5 eV, a small sphere of it in water absorbs with its most prominent peak at 0.94 eV, where its cross-section for each volume is 12 μm² per μm³ and ε is −3.1 + 4.6i for the polarisation that absorbs most. By 5 eV that cross-section has risen further, to 67. The sphere's plasmon needs ε₁ near −3.5 and a small ε₂.", "From 7.20 eV to 7.91 eV, ε₁ is negative for one polarisation and positive for another, and that is the widest of several such stretches. But to count as hyperbolic it has to be larger in size than ε₂ in both, and no such range is 0.05 eV wide. Within that stretch it comes nearest at 7.75 eV, where ε is −1.5 + 7.4i across c and 1.1 + 5.5i along c.", "The remaining notes are on the crystal's structure and ground state.", "The crystal lies 18 meV per atom above another structure of this formula, one from the Materials Project in space group Pnma."]}, "run_times": {"this_property": ["r²SCAN single point with independent-particle optics (3 atoms, 1,452 k-points, 44 bands, k·p interpolation between the k-points): 34 s on 4 vCPUs (Intel Xeon)."]}}